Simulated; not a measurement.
{"formula": "AlO(OH)", "space_group": "Pnma", "property": "the elastic constants, and the bulk, shear and Young's moduli", "method": {"name": "small strains, starting from the crystal as relaxed in BEEF-vdW", "program": "VASP 6.6.1", "run_in": "BEEF-vdW", "as_run": ["VASP strained the relaxed crystal, in BEEF-vdW."], "in_general": "The cell is strained slightly along each independent direction, its atoms are relaxed, and the elastic constants are read from the stresses, in the ground state's own method and magnetic order. The moduli are Hill's means for a dense polycrystal at 0 K. They say how a perfect crystal gives at first, and nothing of when it yields or breaks. Our DFT code, VASP or ABINIT gives the forces and stresses, and our own scripts fit the constants to them. Outside our DFT code they also relax the atoms, and they correct VASP's stress for its cutoff."}, "notes": ["VASP strained the relaxed crystal, in BEEF-vdW."], "structure": {"cell": {"a": 9.548, "b": 2.88, "c": 4.482}, "sites": [["Al", "4c", 0.1463, 0.25, 0.0453], ["O", "4c", 0.3003, 0.25, 0.7846], ["O", "4c", 0.4465, 0.25, 0.3061], ["H", "4c", 0.415, 0.25, 0.0967]], "relaxed_in": "BEEF-vdW", "starting_structure": "a measured one from the Crystallography Open Database"}, "values": {"bulk_modulus_in_GPa": 133, "shear_modulus_in_GPa": 104, "Young's_modulus_in_GPa": 248}, "notes_on_the_results": {"notes": ["Elastic constants in GPa (atoms relaxed under strains of about 1%, x along a and y in the plane of a and b): C₁₁ = 280, C₁₂ = 90.3, C₁₃ = 55.7, C₂₂ = 356, C₂₃ = 38.4, C₃₃ = 220, C₄₄ = 89.9, C₅₅ = 101, C₆₆ = 113.", "A polycrystal, by Hill's mean: bulk modulus 133 GPa, shear modulus 104 GPa, Young's modulus 248 GPa, Poisson's ratio 0.19."]}, "run_times": {"this_calculation": ["The learned potential PET-OMat, finite-difference Hessian to precondition DFT's relaxation, 7 runs (16 atoms): 9 to 13 s each on 4 vCPUs, summing to 78 s.", "VASP, BEEF-vdW relaxation in a fixed cell for the elastic constants, 7 runs (16 atoms, 160 k-points): from 63 s (2 steps) to 2.7 min (3 steps) on 32 vCPUs, summing to 14 min.", "Together these used 7.8 vCPU-hours."]}}